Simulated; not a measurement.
{"formula": "La6Ge2SbSe3", "space_group": "C2/m", "property": "orbital make-up of the electronic states", "method": {"name": "r²SCAN+rVV10, with Löwdin's projections of the states", "program": "our DFT code", "known_error": "In our tests on 61 crystals, our DFT code and VASP agreed within 0.05 eV on a centre and 1 point on a share nine times in ten, but another choice of orbitals often changes a share by 10 to 60% of itself, and typically moves a centre by 0.1 eV, or by 0.3 for an early metal's d and 0.7 for a metal's p."}, "notes": ["Our DFT code projects the states on free atoms' orbitals, made orthogonal by Löwdin's method, and our own script averages over energy, so counts and shares are approximate.", "A shell's centre is the mean energy of the middle 80% of its filled states, over all its element's atoms, and its marks are the means around their 10% and 90% points. Its count includes its share of the bonds, so a formally empty shell has one too.", "Energies are from the Fermi level, and states are counted down to −12 eV, or −17 for La 5d, Ge 4s, Ge 4p, Sb 5s, Sb 5p and Se 4p. A shell may have gaps between its marks, so its centre is a mean and needn't be a level. Weight in a distant band can pull a mark far out, and the centre too.", "Densities of states are of both spins, and are converged to about 5%, except beside narrow peaks and in dips. Those at the Fermi level are averaged over about 0.1 eV, so beside a steep edge they take in its tail.", "The rest of the states lies in shells that aren't named, such as most elements' outer s, or in no orbital, as between the atoms. Most metals' empty p shells aren't projected on, so their neighbours' counts and shares take in part of that weight.", "The d shell of La is wide enough to take in part of the neighbours' states, so its weight in the filled states and at the Fermi level can be too high.", "The f shell of La is empty in the free atom, so its count is mixed in from other states, and its weight in the filled states and at the Fermi level depends much on the projection.", "These states are calculated without spin–orbit coupling, which would split Sb 5p and Se 4p."], "values": {"filled_shells": {"La 5d": {"electrons_per_atom": 2.0, "centre_eV": null, "lower_mark_eV": null, "upper_mark_eV": -0.7}, "La 4f": {"electrons_per_atom": 0.2, "centre_eV": -1.85, "lower_mark_eV": -4.4, "upper_mark_eV": -0.5}, "Ge 4s": {"electrons_per_atom": 1.4, "centre_eV": -7.47, "lower_mark_eV": -7.6, "upper_mark_eV": -7.0}, "Ge 4p": {"electrons_per_atom": 3.0, "centre_eV": -1.18, "lower_mark_eV": -1.9, "upper_mark_eV": -0.8}, "Sb 5s": {"electrons_per_atom": 1.4, "centre_eV": -9.03, "lower_mark_eV": -9.1, "upper_mark_eV": -8.7}, "Sb 5p": {"electrons_per_atom": 3.7, "centre_eV": -2.15, "lower_mark_eV": -3.0, "upper_mark_eV": -1.5}, "Se 4p": {"electrons_per_atom": 4.6, "centre_eV": -3.9, "lower_mark_eV": -4.4, "upper_mark_eV": -3.1}}, "states_at_the_fermi_level_per_eV_per_atom": 0.22, "mean_states_per_eV_per_atom_in_ranges_from_the_fermi_level": {"−1.5 to 0 eV": 0.65, "−0.3 to 0 eV": 0.19, "0 to 0.3 eV": 0.32, "0 to 1.5 eV": 0.61}, "shares_at_the_fermi_level_percent": {"La 5d": 72, "La 4f": 10, "Ge 4p": 8, "Se 4p": 4, "Sb 5p": 2, "the rest": 4}, "states_at_the_fermi_level_per_eV_per_atom_of_its_element": {"La 5d": 0.32, "La 4f": 0.043, "Ge 4s": 0.001, "Ge 4p": 0.11, "Sb 5s": 0.001, "Sb 5p": 0.064, "Se 4p": 0.036}}, "structure": {"cell": {"a": 19.178, "b": 4.417, "c": 8.815, "beta": 102.71}, "sites": [["La", "4i", 0.1696, 0, 0.578], ["La", "4i", 0.1699, 0, 0.0948], ["La", "4i", 0.4959, 0, 0.7415], ["Ge", "4i", 0.3334, 0, 0.6666], ["Sb", "2a", 0, 0, 0], ["Se", "2c", 0, 0, 0.5], ["Se", "4i", 0.3352, 0, 0.1665]], "relaxed_in": "r²SCAN+rVV10", "starting_structure": "a calculated one from the Alexandria database"}, "ground_state": {"method": "r²SCAN+rVV10", "program": "our DFT code", "energy_above_hull_meV_per_atom": 17, "magnetic_order": "none"}, "notes_on_the_results": {"notes": ["Part of La 5d lies far down, among the s bands, which pull its lower mark down to −7.5 eV, and can pull its centre too, which comes out at −2.55 eV, so neither is given as a value.", "Within 1.5 eV of the Fermi level the density of states, per eV and atom and averaged over about 0.1 eV, is highest (1.34) at −1.15 eV. It stays above half of that from −1.63 to −0.78 eV, which reaches beyond those 1.5 eV. Within 1.5 eV of the Fermi level it is lowest (0.10) at −0.50 eV."]}, "run_times": {"this_property": ["Our DFT code, r²SCAN+rVV10 single point with density of states (12 atoms, 256 k-points, 1,800-point k-mesh for the density of states): 2.1 min on 16 vCPUs (AMD EPYC)."]}}